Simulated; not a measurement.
{"formula": "YGaS3", "space_group": "Ama2", "property": "point defect", "of": {"defect": "Zr on Y's site"}, "method": {"name": "r²SCAN+rVV10 supercell at one k-point, searched from several starting structures in PBEsol, corrected for its size, and set against HSE06's band edges", "program": "VASP 6.6.1, with our DFT code for the band edges and the permittivity, and pydefect 0.10.1 for the correction"}, "notes": ["Charges from +1 to −1 were calculated, in a supercell of 50 atoms whose images lie 10.0 Å apart. There, at one mean-value k-point, away from Γ, VASP relaxed ten defect structures with PBEsol, and then, with r²SCAN+rVV10, the best at each charge that the defect held. A relaxation stops, often at its first step in the second functional, once it is predicted to gain under 4 meV more in the first or 8 meV in the second, and that gain is counted. One that runs out of steps may have up to 50 meV left. The size correction (after Kumagai and Oba) uses a static permittivity of 5.8 to 11.4 by axis.", "Where Zr has a partly filled d or f shell, its levels are less sure, since r²SCAN misplaces such a shell.", "The remaining notes are on the crystal's structure and ground state.", "The gap in r²SCAN+rVV10 is typically 20 to 30% too narrow, by our tests."], "caution": "Some of these results are doubtful; see the notes after them.", "structure": {"cell": {"a": 3.861, "b": 20.722, "c": 6.328}, "sites": [["Y", "4b", 0.25, 0.1698, 0], ["Ga", "4b", 0.25, 0.3834, 0.0646], ["S", "4b", 0.25, 0.0713, 0.7063], ["S", "4b", 0.25, 0.2822, 0.2301], ["S", "4b", 0.25, 0.39, 0.7133]], "relaxed_in": "r²SCAN+rVV10", "starting_structure": "a calculated one from the Alexandria database"}, "values": {"host_band_gap_eV": 2.85, "stable_charges": [1, 0], "further_charges_may_be_stable": true, "transition_levels": [{"charges": "+1/0", "above_valence_band_eV": 2.02, "below_conduction_band_eV": 0.82, "kind": "electron localised at the defect"}], "formation_energy_with_fermi_level_at_valence_band_top_eV": {"+1": -1.34, "0": 0.68}, "formation_energy_with_fermi_level_in_mid_gap_eV": 0.09, "growth_for_these_energies": {"favours_the_defect": "most", "chemical_potentials_from_elements_at_0_K_eV": {"Zr": -3.58, "Y": -4.63}, "in_equilibrium_with": ["the phases into which the crystal would decompose, in its place", "solid Y₃GaS₆ from the Materials Project", "solid GaS from the Materials Project", "solid Y₂ZrS₅ from the Materials Project"]}, "unpaired_electrons": {"+1": 0, "0": 1}, "capture_of_a_carrier": {"charge_before": 0, "captures": "hole", "zero_phonon_line_eV": 2.02, "relaxation_energy_eV": 0.33, "mean_phonon_energy_meV": 36, "huang_rhys_factor": 9.3, "classical_barrier_to_nonradiative_capture_eV": 2.13, "emission_peak_if_radiative_eV": 1.69, "emission_width_at_300_K_eV": 0.33}}, "ground_state": {"method": "r²SCAN+rVV10", "program": "our DFT code", "energy_above_hull_meV_per_atom": 63, "magnetic_order": "none"}, "notes_on_the_results": {"notes": ["Aligned by the mean electrostatic potential, HSE06's valence-band top lies 0.38 eV below r²SCAN+rVV10's, and its conduction-band bottom 0.24 eV above r²SCAN+rVV10's, whose gap is 2.22 eV with the supercell's settings. Unless it is said below, a deep level stays put while those edges move, so its depth changes by that edge's shift.", "At the level (+1/0) the electron is localised on a single Zr (one with 6 S neighbours). Its energy is taken from the orbital that it fills, in the distorted cell with that orbital empty, since r²SCAN would spread it out, and moves with the conduction-band bottom from r²SCAN to HSE06. It isn't known whether the defect can turn negative, since no starting structure put a second electron into the first one's distortion.", "At a charge of +1, it has 6 S at 2.50 to 2.66 Å, where Y had 6 S at 2.66 to 2.76 Å. At a charge of 0 the defect has the localised electron. 58% of its orbital is on one Zr. The Zr's 6 bonds to S, of 2.50 to 2.66 Å, change by between −0.03 and +0.08 Å.", "These energies put the crystal 63 meV per atom above its competing phases of other formulas, so it is taken as level with them, which narrows the chemical potentials' range or fixes them.", "At a charge of 0 the defect can capture a hole from the valence-band top, which frees 2.02 eV. The atoms then move, by 2.0 amu^½ Å in mass-weighted distance, and give 0.33 eV to phonons, so the emission peaks at 1.69 eV. Of that relaxation, 0.16 eV is the correction for the cell's size, mostly for the ions' polarisation beyond it. The motion and its forces are only those within the cell. By the forces that set off that motion, the phonons' mean energy is 36 meV, and so the Huang–Rhys factor is 9.3. That makes the band 0.26 eV wide at half its height in the cold, and 0.33 eV at 300 K. The two states' parabolas cross 2.1 eV up, which is the classical barrier to capture without light. Any error in HSE06's gap passes into these energies. Stiff modes rule the phonons' mean energy, so the Huang–Rhys factor is a lower bound. This isn't the light of a transition within Zr's own d or f shells, which wasn't calculated. In our tests in GaN, this method's emission peaks were 0.15 to 0.9 eV too low.", "These numbers aren't settled, and are only for information. With the Fermi level at the valence-band top, the formation energy came out at 3.65 eV at a charge of −1.", "With the Fermi level less than 1.34 eV above the valence-band top its energy is below zero, so it would form until it had pushed the Fermi level back. No growth is in equilibrium with so unstable a crystal. Its own atoms' chemical potentials are on average 0.06 eV higher than those that are used, and one element's may be many times that, which would shift the formation energies, but not the levels.", "Only the nearest neighbours are listed, so longer bonds may be left out. HSE06 often makes so wide a gap too narrow, by a few tenths of an eV or, in the widest, by over 2 eV, so levels may lie further from one edge or both than is given, and one just inside the true gap may be missed. The edges' error also passes into the formation energies of charged states, and of those with a shallow or localised carrier."], "on_the_method": {"known_error": "Twenty donors' levels were 0.15 eV from measured ones on average, but the seven deeper than 0.1 eV were 0.4 off and the worst 1.4; formation energies were 0.5 eV off for Schottky and Frenkel pairs, nearly all in halides, and a like calculation of neutral oxygen vacancies was 0.8 eV off."}}, "run_times": {"this_property": ["Our DFT code, r²SCAN single point, 2 runs (10 atoms): 8 s (36 k-points) and 15 s (144 k-points) on 4 vCPUs (AMD EPYC).", "Our DFT code, r²SCAN single point with band energies, 2 runs (10 atoms, 36 k-points): 12 s (bands at 9 k-points) and 25 s (bands at 61 k-points) on 4 vCPUs (AMD EPYC).", "Our DFT code, HSE06 single point with band energies (10 atoms, 36 k-points, bands at 1 k-point): 29 s on 16 vCPUs (AMD EPYC).", "Our DFT code, r²SCAN single point with band energies (10 atoms, 72 k-points, bands at 4 k-points): 17 s on 4 vCPUs (Intel Xeon).", "Our DFT code, r²SCAN DFPT Γ-point phonons, permittivity and Born charges with their ground state (10 atoms, 60 k-points, further k-points of its own for the field's response): 22 s on 16 vCPUs (AMD EPYC).", "pydefect, finite-size charge corrections, 16 runs: 2 to 4 s each on 4 vCPUs (AMD EPYC), summing to 37 s.", "Its runs, timed or not, include those on the perfect crystal, and any on an element, but not those behind its hull of competing phases."]}}